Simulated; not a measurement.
{"formula": "SrTaTeO6", "space_group": "P-31c", "property": "orbital make-up of the electronic states", "method": {"name": "r²SCAN, with Löwdin's projections of the states", "program": "our DFT code", "known_error": "In our tests on 61 crystals, our DFT code and VASP agreed within 0.05 eV on a centre and 1 point on a share nine times in ten, but another choice of orbitals often changes a share by 10 to 60% of itself, and typically moves a centre by 0.1 eV, or by 0.3 for an early metal's d and 0.7 for a metal's p."}, "notes": ["Our DFT code projects the states on free atoms' orbitals, made orthogonal by Löwdin's method, and our own script averages over energy, so counts and shares are approximate.", "A shell's centre is the mean energy of the middle 80% of its filled states, over all its element's atoms, and its marks are the means around their 10% and 90% points. Its count includes its share of the bonds, so a formally empty shell has one too.", "What a shell has below the lowest energy that is counted, as in the 2s bands of N, O and F, is left out, so its count can be short.", "Energies are from the Fermi level, and states are counted down to −12 eV, or −17 for Te 5s. A shell may have gaps between its marks, so its centre is a mean and needn't be a level. Weight in a distant band can pull a mark far out, and the centre too.", "Densities of states are of both spins, and are converged to about 5%, except beside narrow peaks and in dips. Those at the Fermi level are averaged over about 0.1 eV, so beside a steep edge they take in its tail.", "The rest of the states lies in shells that aren't named, such as most elements' outer s, or in no orbital, as between the atoms. Most metals' empty p shells aren't projected on, so their neighbours' counts and shares take in part of that weight.", "The empty d shell of Sr is projected on for the shares, and not for the counts.", "The d shell of Sr is wide enough to take in part of the neighbours' states, so its weight at the Fermi level can be too high.", "These states are calculated without spin–orbit coupling, which would split Ta 5d and Te 5p."], "caution": "The crystal's structure or ground state is in some doubt; see the notes after the results.", "structure": {"cell": {"a": 5.409, "c": 10.579}, "sites": [["Sr", "2b", 0, 0, 0], ["Ta", "2c", "1/3", "2/3", 0.25], ["Te", "2d", "2/3", "1/3", 0.25], ["O", "12i", 0.0045, 0.3862, 0.1449]], "relaxed_in": "r²SCAN", "starting_structure": "a calculated one from the Alexandria database"}, "values": {"filled_shells": {"Ta 5d": {"electrons_per_atom": 2.3, "centre_eV": -5.95, "lower_mark_eV": -7.9, "upper_mark_eV": -2.8}, "Te 5s": {"electrons_per_atom": 1.2, "centre_eV": -9.64, "lower_mark_eV": -12.1, "upper_mark_eV": -0.2}, "Te 5p": {"electrons_per_atom": 1.4, "centre_eV": -7.66, "lower_mark_eV": -8.0, "upper_mark_eV": -5.8}, "O 2p": {"electrons_per_atom": 4.9, "centre_eV": -4.85, "lower_mark_eV": -7.4, "upper_mark_eV": -3.4}}, "states_at_the_fermi_level_per_eV_per_atom": 0.4, "mean_states_per_eV_per_atom_in_ranges_from_the_fermi_level": {"−1.5 to 0 eV": 0.075, "−0.3 to 0 eV": 0.23, "0 to 0.3 eV": 0.37, "0 to 1.5 eV": 0.073}, "shares_at_the_fermi_level_percent": {"O 2p": 49, "Te 5s": 28, "Ta 5d": 16, "Sr 4d": 2, "Te 5p": 1, "the rest": 4}, "states_at_the_fermi_level_per_eV_per_atom_of_its_element": {"Sr 4d": 0.064, "Ta 5d": 0.57, "Te 5s": 1.02, "Te 5p": 0.022, "O 2p": 0.29}}, "ground_state": {"method": "r²SCAN", "program": "our DFT code", "energy_above_hull_meV_per_atom": 145, "magnetic_order": "none"}, "notes_on_the_results": {"notes": ["Within 1.5 eV of the Fermi level the density of states, per eV and atom and averaged over about 0.1 eV, is highest (0.50) at +0.10 eV. It stays above half of that from −0.13 to +0.23 eV. Within 1.5 eV of the Fermi level it is lowest (0.000) at +1.25 eV.", "The remaining notes are on the crystal's structure and ground state.", "By the formula's charges, its Te has a partly filled s shell, so in the real crystal those ions may split into two valences and open a gap. In our tests BaBiO₃, SrBiO₃ and BiO₂ were metals with one Bi site, but had gaps in lower forms with two."]}, "run_times": {"this_property": ["Our DFT code, r²SCAN single point with density of states, 2 runs (18 atoms, 256 k-points, 1,372-point k-mesh for the density of states): 29 to 30 s each on 16 vCPUs (AMD EPYC).", "Of these, the runs added for the analysis of the shells (methods run: r²SCAN) used 8.0 vCPU-minutes.", "Of these, the runs added for the analysis of the Fermi level (methods run: r²SCAN) used 7.7 vCPU-minutes.", "A calculation may also rest on runs that weren't added for it."]}}